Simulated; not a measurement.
{"material": "Fm-3m TiC(100) on Pm-3n V₃Sb(100)", "family": "joints between two conductors", "design": {"substrate": "V3Sb", "film": "TiC", "fit": 1}, "method": "One abrupt interface between two stoichiometric slabs in vacuum, at 0 K, with the film strained to the substrate. Indices are on the axes of each space group's standard setting. Each crystal was relaxed beforehand in r²SCAN+rVV10 in VASP. The learned potential PET-MAD ranked its faces and endings, and with D3 chose the arrangement, and but for magnetic metals and some other magnets set the film's thinning and inner displacements and each slab's far face, which DFT holds as they are. r²SCAN+rVV10 in our DFT code (PAW, 480 eV, dipole correction) relaxed up to 6 Å on each side of the interface, and the same atoms of each slab alone, for up to three pairs of endings. The values are those of the pair with the highest work of separation less the cost of its two cuts, which is the potential's less what the bare slabs gain in DFT.", "check_against_measurements": {"summary": "The works were compared with published values for 30 pairs. The 6 pairs of solid elements, whose values rest on estimated surface energies, were 0.27 J/m² off (root mean square), but the 24 of a metal on a carbide, nitride or boride, mostly measured as liquid drops and then raised by 28% (the median by which the solid metals' calculated surface energies exceed their liquids' measured surface tensions), were 1.3 J/m² too high on average, and their differences hardly beat predicting none (1.15 against 1.26 J/m²). The work functions of 41 faces, nearly all of elements, were 0.31 eV off, and 0.11 eV too low on average. Works between other compounds, and the distance, are unchecked. About a fifth of the library was added after this comparison: most of its magnets, ordered alloys and semimetals, every crystal of over 24 atoms, and those with Pr, Nd or a noble gas.", "properties": {"work of separation": {"bar": "missed, with an error in a change of 1.18 J/m², against a bar of 0.45 and 1.44 for predicting no change", "least_change_taken_as_resolved": "1.45 J/m²"}, "contact potential": {"bar": "missed, with an error in a change of 0.41 eV, against a bar of 0.30 and 0.82 for predicting no change", "least_change_taken_as_resolved": "0.45 eV"}}}, "warnings": ["Nothing tests how far the two crystals would react in time, or whether this interface could be grown. Other faces, endings or oxygen contents can give very different values."], "substrate": {"formula": "V3Sb", "space_group": "Pm-3n", "lattice_lengths_A": [4.899, 4.899, 4.899], "face": "(100)", "cells_in_the_ending": 1, "outer_planes_before_relaxing": "V, V₂Sb at 1.2 Å, V at 2.4 Å", "on_the_relaxed_bare_face": "each element's outermost atom lies at a depth of 0.0 Å for V and 0.9 Å for Sb", "bare_work_function_eV": 3.52}, "film": {"formula": "TiC", "space_group": "Fm-3m", "lattice_lengths_A": [4.326, 4.326, 4.326], "face": "(100)", "cells_in_the_ending": 1, "outer_planes_before_relaxing": "TiC, TiC at 2.2 Å", "on_the_relaxed_bare_face": "each element's outermost atom lies at a depth of 0.0 Å for C and 0.1 Å for Ti", "note": "The lattice lengths are the unstrained crystal's, and the bare levels the strained film's.", "bare_work_function_eV": 4.63}, "fit": "5 cells of TiC(100) on 2 of V₃Sb(100), with [031] along [011], in 48.0 Å² and 100 atoms; the film is strained by +1.3% and +1.3% in the plane and −0.4% along its normal", "values": {"work_of_separation_J_per_m2": 2.89, "shortest_distance_across_A": 1.92, "contact_potential_eV": 1.11}, "standard_errors": {}, "definitions": {"work_of_separation_J_per_m2": "The energy to part the interface into two relaxed slabs, with the film still strained.", "shortest_distance_across_A": "The shortest distance between an atom of the substrate and one of the film.", "contact_potential_eV": "The film's work function less the substrate's, on the bare faces that join."}, "search": ["the learned potential PET-MAD, with D3's dispersion, relaxed 32 placings of 2 pairs of endings, and has a work of separation of 3.55 J/m² for this one", "V₃Sb ends, before relaxing and in one cell of its face, in V, V₂Sb at 1.2 Å, V at 2.4 Å", "TiC ends, before relaxing and in one cell of its face, in TiC, TiC at 2.2 Å"], "other_endings": ["in the same DFT with V₃Sb ending in V₂Sb, V at 1.2 Å, V₂Sb at 2.4 Å, which ranks 0.55 J/m² behind: contact potential +0.41 eV and work of separation 2.40 J/m², with a bare work function of 4.22 eV for V₃Sb and C–V nearest across (its joined cell's furthest atom, of C, moved 0.39 Å)"], "bonding": "shortest distance across 1.92 Å (C–V, the film's atom first); contacts within 1.17 times their covalent radii and 0.7 Å of both atoms' shortest: C–V 8.3 per nm² at 1.92–2.15 Å, Ti–Sb 2.1 per nm² at 3.02 Å, Ti–V 4.2 per nm² at 3.29 Å", "structure": {"cell_A": [[4.899, 4.899, 0.0], [-4.899, 4.899, 0.0], [0.0, 0.0, 38.4]], "symbols": "V V Sb V V V Sb V V V Sb V V V Sb V V V Sb V V V Sb V V V Sb V V V Sb V V V Sb V V V Sb V Ti C Ti C Ti C Ti C Ti C Ti C Ti C Ti C Ti C Ti C Ti C Ti C Ti C Ti C Ti C Ti C Ti C Ti C Ti C Ti C Ti C Ti C Ti C Ti C Ti C Ti C Ti C Ti C Ti C Ti C", "substrate_atoms": 40, "positions_from_the_learned_potential_A": [[-3.72, 4.89, 7.83], [-1.19, 4.89, 7.83], [-2.46, 7.34, 7.43], [-0.0, 2.45, 8.78], [-2.45, 6.13, 10.02], [2.45, 3.66, 10.02], [4.9, 4.9, 10.16], [-0.0, 2.45, 11.29], [-3.67, 4.9, 12.52], [-1.22, 4.9, 12.52], [2.45, 2.45, 12.52], [0.0, 2.5, 13.75], [-2.44, 6.1, 14.9], [2.44, 3.69, 14.9], [4.9, 4.9, 14.84], [-0.06, 2.41, 16.15], [-3.56, 4.85, 17.12], [-1.16, 5.1, 18.02], [-2.45, 7.34, 17.27], [0.2, 1.61, 18.4], [1.18, 4.89, 7.83], [3.71, 4.89, 7.83], [2.44, 7.34, 7.43], [-0.0, 7.35, 8.78], [2.45, 6.13, 10.02], [-2.45, 3.66, 10.02], [-0.0, 4.9, 10.16], [-0.0, 7.35, 11.29], [1.22, 4.9, 12.52], [3.67, 4.9, 12.52], [-2.45, 2.45, 12.52], [-0.0, 7.3, 13.76], [2.44, 6.16, 15.0], [-2.44, 3.64, 15.0], [-0.0, 4.9, 15.13], [0.06, 7.38, 16.14], [1.17, 4.69, 18.02], [3.56, 4.95, 17.11], [2.45, 7.35, 17.75], [-0.2, 8.19, 18.4], [-0.49, 8.32, 30.87], [3.43, 5.38, 30.97], [3.43, 5.39, 28.8], [-0.49, 8.32, 28.81], [-0.48, 8.32, 26.66], [3.43, 5.38, 26.67], [3.43, 5.38, 24.52], [-0.49, 8.32, 24.52], [-0.49, 8.33, 22.39], [3.42, 5.38, 22.36], [3.38, 5.39, 20.3], [-0.48, 8.33, 20.27], [-2.44, 2.45, 30.87], [-3.42, 4.4, 30.97], [-3.42, 4.41, 28.8], [2.45, 7.34, 28.81], [-2.44, 2.45, 26.66], [-3.42, 4.4, 26.67], [-3.42, 4.41, 24.52], [2.45, 7.34, 24.51], [-2.44, 2.45, 22.41], [-3.42, 4.41, 22.36], [-3.38, 4.4, 20.29], [-2.44, 2.45, 20.28], [-1.47, 5.38, 30.87], [-2.44, 7.34, 30.97], [-2.44, 7.34, 28.8], [-1.47, 5.38, 28.81], [-1.46, 5.39, 26.66], [-2.44, 7.34, 26.67], [-2.44, 7.35, 24.51], [-1.47, 5.39, 24.5], [-1.46, 5.39, 22.36], [-2.44, 7.35, 22.32], [-2.44, 7.35, 20.24], [-1.44, 5.36, 20.04], [1.47, 4.41, 30.87], [0.49, 6.36, 30.97], [0.5, 6.37, 28.8], [1.47, 4.4, 28.81], [1.47, 4.41, 26.66], [0.5, 6.36, 26.67], [0.49, 6.37, 24.52], [1.48, 4.4, 24.5], [1.47, 4.4, 22.36], [0.49, 6.36, 22.37], [0.53, 6.37, 20.34], [1.45, 4.44, 20.04], [0.49, 1.47, 30.87], [-0.49, 3.42, 30.97], [-0.48, 3.43, 28.8], [0.49, 1.46, 28.81], [0.5, 1.47, 26.66], [-0.48, 3.42, 26.67], [-0.48, 3.43, 24.52], [0.5, 1.47, 24.52], [0.5, 1.46, 22.38], [-0.48, 3.43, 22.37], [-0.52, 3.43, 20.34], [0.49, 1.46, 20.27]], "relaxed_positions_A": [[-3.72, 4.89, 7.83], [-1.19, 4.89, 7.83], [-2.46, 7.34, 7.43], [-0.0, 2.45, 8.78], [-2.45, 6.13, 10.02], [2.45, 3.66, 10.02], [4.9, 4.9, 10.16], [-0.0, 2.45, 11.29], [-3.67, 4.9, 12.52], [-1.22, 4.9, 12.52], [2.45, 2.45, 12.52], [-0.0, 2.49, 13.76], [-2.46, 6.09, 14.92], [2.46, 3.7, 14.92], [4.9, 4.9, 14.86], [-0.02, 2.38, 16.17], [-3.59, 4.87, 17.17], [-1.16, 5.04, 18.09], [-2.45, 7.35, 17.35], [0.15, 1.68, 18.47], [1.18, 4.89, 7.83], [3.71, 4.89, 7.83], [2.44, 7.34, 7.43], [-0.0, 7.35, 8.78], [2.45, 6.13, 10.02], [-2.45, 3.66, 10.02], [-0.0, 4.9, 10.16], [-0.0, 7.35, 11.29], [1.22, 4.9, 12.52], [3.67, 4.9, 12.52], [-2.45, 2.45, 12.52], [0.0, 7.3, 13.76], [2.44, 6.13, 14.96], [-2.44, 3.66, 14.96], [0.0, 4.9, 15.16], [0.03, 7.41, 16.17], [1.16, 4.75, 18.09], [3.59, 4.93, 17.17], [2.45, 7.35, 17.54], [-0.15, 8.12, 18.47], [-0.49, 8.33, 31.0], [3.43, 5.39, 31.1], [3.43, 5.39, 28.93], [-0.49, 8.33, 28.94], [-0.49, 8.33, 26.79], [3.43, 5.39, 26.8], [3.43, 5.38, 24.66], [-0.49, 8.33, 24.64], [-0.5, 8.33, 22.53], [3.43, 5.37, 22.48], [3.38, 5.39, 20.42], [-0.47, 8.31, 20.35], [-2.45, 2.45, 31.0], [-3.43, 4.41, 31.1], [-3.43, 4.41, 28.93], [2.45, 7.35, 28.94], [-2.45, 2.45, 26.79], [-3.43, 4.41, 26.8], [-3.43, 4.41, 24.66], [2.45, 7.35, 24.64], [-2.45, 2.45, 22.55], [-3.42, 4.42, 22.48], [-3.37, 4.41, 20.42], [-2.45, 2.45, 20.4], [-1.47, 5.39, 31.0], [-2.45, 7.35, 31.1], [-2.45, 7.35, 28.93], [-1.47, 5.39, 28.94], [-1.47, 5.39, 26.79], [-2.45, 7.34, 26.8], [-2.45, 7.35, 24.65], [-1.47, 5.39, 24.63], [-1.46, 5.4, 22.52], [-2.45, 7.35, 22.45], [-2.45, 7.35, 20.36], [-1.46, 5.35, 20.2], [1.47, 4.41, 31.0], [0.49, 6.37, 31.1], [0.49, 6.37, 28.93], [1.47, 4.41, 28.94], [1.47, 4.41, 26.79], [0.49, 6.37, 26.8], [0.49, 6.36, 24.66], [1.47, 4.4, 24.63], [1.47, 4.4, 22.52], [0.49, 6.36, 22.5], [0.52, 6.35, 20.47], [1.46, 4.45, 20.2], [0.49, 1.47, 31.0], [-0.49, 3.43, 31.1], [-0.49, 3.43, 28.93], [0.49, 1.47, 28.94], [0.49, 1.47, 26.79], [-0.49, 3.43, 26.8], [-0.48, 3.43, 24.66], [0.5, 1.47, 24.64], [0.5, 1.46, 22.53], [-0.48, 3.44, 22.5], [-0.52, 3.45, 20.47], [0.48, 1.49, 20.35]], "largest_force_eV_per_A": 0.046}, "run_times": ["structure search with the learned potential PET-MAD and D3 (100 atoms): 147 s on 16 vCPUs (AMD EPYC).", "r²SCAN+rVV10 relaxation of a slab in our DFT code, 5 runs (40 to 100 atoms): 75 to 274 s each on 16 vCPUs (Intel Xeon).", "r²SCAN+rVV10 single point of a slab in our DFT code, 5 runs (40 to 100 atoms): 51 to 571 s each on 16 vCPUs (Intel Xeon)."]}